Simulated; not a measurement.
{"formula": "BaScMgPt2", "space_group": "I-4m2", "property": "orbital make-up of the electronic states", "method": {"name": "r²SCAN, with Löwdin's projections of the states", "program": "our DFT code", "known_error": "In our tests on 61 crystals, our DFT code and VASP agreed within 0.05 eV on a centre and 1 point on a share nine times in ten, but another choice of orbitals often changes a share by 10 to 60% of itself, and typically moves a centre by 0.1 eV, or by 0.3 for an early metal's d and 0.7 for a metal's p."}, "notes": ["Our DFT code projects the states on free atoms' orbitals, made orthogonal by Löwdin's method, and our own script averages over energy, so counts and shares are approximate.", "A shell's centre is the mean energy of the middle 80% of its filled states, over all its element's atoms, and its marks are the means around their 10% and 90% points. Its count includes its share of the bonds, so a formally empty shell has one too.", "Energies are from the Fermi level, and states are counted down to −12 eV, or −17 for Ba 5p and Sc 3d. A shell may have gaps between its marks, so its centre is a mean and needn't be a level. Weight in a distant band can pull a mark far out, and the centre too.", "Densities of states are of both spins, and are converged to about 5%, except beside narrow peaks and in dips. Those at the Fermi level are averaged over about 0.1 eV, so beside a steep edge they take in its tail.", "The rest of the states lies in shells that aren't named, such as most elements' outer s, or in no orbital, as between the atoms. Most metals' empty p shells aren't projected on, so their neighbours' counts and shares take in part of that weight.", "The empty d shell of Ba is projected on for the shares, and not for the counts.", "The d shells of Ba and Sc are wide enough to take in part of the neighbours' states, so their weight in the filled states and at the Fermi level can be too high.", "These states are calculated without spin–orbit coupling, which would split Ba 5p and Pt 5d."], "values": {"filled_shells": {"Ba 5p": {"electrons_per_atom": 6.0, "centre_eV": -13.68, "lower_mark_eV": -13.8, "upper_mark_eV": -13.3}, "Sc 3d": {"electrons_per_atom": 1.8, "centre_eV": -2.47, "lower_mark_eV": -4.3, "upper_mark_eV": -0.2}, "Pt 5d": {"electrons_per_atom": 9.3, "centre_eV": -3.42, "lower_mark_eV": -4.2, "upper_mark_eV": -2.6}}, "states_at_the_fermi_level_per_eV_per_atom": 0.44, "mean_states_per_eV_per_atom_in_ranges_from_the_fermi_level": {"−1.5 to 0 eV": 0.38, "−0.3 to 0 eV": 0.51, "0 to 0.3 eV": 0.47, "0 to 1.5 eV": 0.79}, "shares_at_the_fermi_level_percent": {"Sc 3d": 33, "Ba 5d": 20, "Pt 5d": 9, "the rest": 38}, "states_at_the_fermi_level_per_eV_per_atom_of_its_element": {"Ba 5d": 0.45, "Sc 3d": 0.73, "Pt 5d": 0.1}}, "structure": {"cell": {"a": 4.421, "c": 12.015}, "sites": [["Ba", "2a", 0, 0, 0], ["Sc", "2c", 0, 0.5, 0.25], ["Mg", "2d", 0, 0.5, 0.75], ["Pt", "4e", 0, 0, 0.3822]], "relaxed_in": "r²SCAN", "starting_structure": "a calculated one from the Alexandria database"}, "ground_state": {"method": "r²SCAN", "program": "our DFT code", "energy_above_hull_meV_per_atom": 42, "magnetic_order": "none"}, "notes_on_the_results": {"notes": ["Within 1.5 eV of the Fermi level the density of states, per eV and atom and averaged over about 0.1 eV, is highest (1.24) at +0.70 eV. It stays above half of that from +0.28 to +1.13 eV. Within 1.5 eV of the Fermi level it is lowest (0.17) at the lower end of that range."]}, "run_times": {"this_property": ["Our DFT code, r²SCAN single point with density of states, 2 runs (5 atoms, 9×9×9 k-mesh, 16×16×16 k-mesh for the density of states): 18 to 22 s each on 16 vCPUs (AMD EPYC).", "Of these, the runs added for the analysis of the shells (methods run: r²SCAN) used 4.8 vCPU-minutes.", "Of these, the runs added for the analysis of the Fermi level (methods run: r²SCAN) used 5.9 vCPU-minutes.", "A calculation may also rest on runs that weren't added for it."]}}